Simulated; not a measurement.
{"material": "Cmcm Fe₃Al₂Si₄(010) on Pm-3m ThRh₃(110)", "family": "joints between two conductors", "design": {"substrate": "ThRh3", "film": "Fe3Al2Si4", "fit": 1}, "method": "One abrupt interface between two stoichiometric slabs in vacuum, at 0 K, with the film strained to the substrate. Indices are on the axes of each space group's standard setting. Each crystal was relaxed beforehand in r²SCAN+rVV10 in VASP. The learned potential PET-MAD ranked its faces and endings, and with D3 chose the arrangement, and but for magnetic metals and some other magnets set the film's thinning and inner displacements and each slab's far face, which DFT holds as they are. r²SCAN+rVV10 in our DFT code (PAW, 480 eV, dipole correction) relaxed up to 6 Å on each side of the interface, and the same atoms of each slab alone, for up to three pairs of endings. The values are those of the pair with the highest work of separation less the cost of its two cuts, which is the potential's. That pair's bare film is then compared, by its shape, with a table, made once beforehand, of the substrates that this library's calculations relaxed for the same cut of its face. Here the most like of them lies clearly above the lowest in a cell that tiles this one, of those with no more paired anions. So the film is also started from that lowest slab, strained to fit, and relaxed and run in the same way as the search's. It ends 0.11 J/m² lower, so the work of separation, the film's bare levels and the contact potential are that film's.", "check_against_measurements": {"summary": "The works were compared with published values for 30 pairs. The 6 pairs of solid elements, whose values rest on estimated surface energies, were 0.27 J/m² off (root mean square), but the 24 of a metal on a carbide, nitride or boride, mostly measured as liquid drops and then raised by 28% (the median by which the solid metals' calculated surface energies exceed their liquids' measured surface tensions), were 1.3 J/m² too high on average, and their differences hardly beat predicting none (1.15 against 1.26 J/m²). The work functions of 41 faces, nearly all of elements, were 0.31 eV off, and 0.11 eV too low on average. Works between other compounds, and the distance, are unchecked. About a fifth of the library was added after this comparison: most of its magnets, ordered alloys and semimetals, every crystal of over 24 atoms, and those with Pr, Nd or a noble gas.", "properties": {"work of separation": {"bar": "missed, with an error in a change of 1.18 J/m², against a bar of 0.45 and 1.44 for predicting no change", "least_change_taken_as_resolved": "1.45 J/m²"}, "contact potential": {"bar": "missed, with an error in a change of 0.41 eV, against a bar of 0.30 and 0.82 for predicting no change", "least_change_taken_as_resolved": "0.45 eV"}}}, "warnings": ["Nothing tests how far the two crystals would react in time, or whether this interface could be grown. Other faces, endings or oxygen contents can give very different values."], "caution": "Some of these results are doubtful; see the notes after them.", "substrate": {"formula": "ThRh3", "space_group": "Pm-3m", "lattice_lengths_A": [4.095, 4.095, 4.095], "face": "(110)", "cells_in_the_ending": 1, "outer_planes_before_relaxing": "Rh₂, ThRh at 1.4 Å, Rh₂ at 2.9 Å", "on_the_relaxed_bare_face": "each element's outermost atom lies at a depth of 0.0 Å for Rh and 1.0 Å for Th", "bare_work_function_eV": 4.29}, "film": {"formula": "Fe3Al2Si4", "space_group": "Cmcm", "lattice_lengths_A": [3.621, 12.104, 9.961], "face": "(010)", "cells_in_the_ending": 1, "outer_planes_before_relaxing": "Si, Al₂Si at 1.2 Å, Fe₃ at 2.4 Å, Si₂ at 2.7 Å", "on_the_relaxed_bare_face": "each element's outermost atom lies at a depth of 0.0 Å for Si, 0.5 Å for Al and 2.4 Å for Fe", "note": "The lattice lengths are the unstrained crystal's, and the bare levels the strained film's.", "bare_work_function_eV": 4.5}, "fit": "2 cells of Fe₃Al₂Si₄(010) on 3 of ThRh₃(110), with [100] along [1-11], in 71.1 Å² and 120 atoms; the film is strained by +0.7% and −2.1% in the plane and +0.9% along its normal", "values": {"work_of_separation_J_per_m2": 4.96, "shortest_distance_across_A": 2.29, "contact_potential_eV": 0.22}, "standard_errors": {"work_of_separation_J_per_m2": 0.11, "shortest_distance_across_A": 0.02, "contact_potential_eV": 0.36}, "definitions": {"work_of_separation_J_per_m2": "The energy to part the interface into two relaxed slabs, with the film still strained.", "shortest_distance_across_A": "The shortest distance between an atom of the substrate and one of the film.", "contact_potential_eV": "The film's work function less the substrate's, on the bare faces that join.", "standard_errors": "Rough allowances for tied endings or joined cells, a field in a slab, charge in r²SCAN's bands or a semimetal's gap on the k-mesh. They aren't statistical, and leave out the method's own error."}, "search": ["the learned potential PET-MAD, with D3's dispersion, relaxed 126 placings of 9 pairs of endings, and has a work of separation of 5.39 J/m² for this one, against its own bare slabs", "ThRh₃ ends, before relaxing and in one cell of its face, in Rh₂, ThRh at 1.4 Å, Rh₂ at 2.9 Å", "Fe₃Al₂Si₄ ends, before relaxing and in one cell of its face, in Si, Al₂Si at 1.2 Å, Fe₃ at 2.4 Å, Si₂ at 2.7 Å"], "other_endings": ["with Fe₃Al₂Si₄ ending in Al₂Si, Fe₃ at 1.2 Å, Si₂ at 1.6 Å, Si₂ at 2.5 Å, the search's own cells rank 0.23 J/m² behind in the same DFT, and that pair was taken no further", "with ThRh₃ ending in Rh, ThRh at 1.4 Å, Rh₂ at 2.9 Å (the cut goes through a plane of Rh₂, and leaves it partly filled, with Rh) and Fe₃Al₂Si₄ ending in Al₂Si, Fe₃ at 1.2 Å, Si₂ at 1.6 Å, Si₂ at 2.5 Å, the search's own cells rank 0.93 J/m² behind in the same DFT, and that pair was taken no further", "another pair of endings ties with the first, in this ranking or in the potential's alone, so its values could have come first"], "bonding": "shortest distance across 2.29 Å (Si–Rh, the film's atom first); contacts within 1.17 times their covalent radii and 0.7 Å of both atoms' shortest: Si–Rh 22.5 per nm² at 2.29–2.79 Å, Al–Rh 14.1 per nm² at 2.36–2.85 Å, Fe–Rh 9.8 per nm² at 2.59–3.00 Å, Si–Th 1.4 per nm² at 3.05 Å", "structure": {"cell_A": [[4.095, 5.791, 0.0], [-8.19, 5.791, 0.0], [0.0, 0.0, 35.84]], "symbols": "Th Rh Rh Rh Th Rh Rh Rh Th Rh Rh Rh Th Rh Rh Rh Th Rh Rh Rh Th Rh Rh Rh Th Rh Rh Rh Th Rh Rh Rh Th Rh Rh Rh Th Rh Rh Rh Th Rh Rh Rh Th Rh Rh Rh Al Al Fe Fe Fe Si Si Si Si Si Si Fe Fe Fe Al Al Si Si Al Al Fe Fe Fe Si Si Si Si Si Si Fe Fe Fe Al Al Si Si Al Al Fe Fe Fe Si Si Si Si Si Si Fe Fe Fe Al Al Si Si Al Al Fe Fe Fe Si Si Si Si Si Si Fe Fe Fe Al Al Si Si", "substrate_atoms": 48, "positions_from_the_learned_potential_A": [[-4.09, 5.79, 6.61], [-4.1, 8.68, 6.66], [-2.05, 7.2, 7.92], [-6.14, 4.37, 7.92], [-4.1, 8.69, 9.41], [-4.1, 5.79, 9.41], [-2.05, 10.13, 10.87], [-2.05, 7.24, 10.87], [-4.1, 5.78, 12.23], [-4.1, 8.66, 12.32], [-2.07, 7.29, 13.72], [-2.1, 10.08, 13.71], [-4.22, 8.66, 15.23], [-4.24, 5.81, 15.03], [-6.17, 4.64, 16.38], [-2.0, 6.34, 16.2], [-8.19, 5.79, 6.61], [-0.0, 2.89, 6.66], [-6.14, 7.2, 7.92], [2.05, 4.37, 7.92], [-0.0, 2.9, 9.41], [4.09, 5.79, 9.41], [2.05, 4.34, 10.87], [-6.14, 7.24, 10.87], [-8.18, 5.79, 12.28], [-0.01, 2.93, 12.32], [-6.23, 7.23, 13.8], [2.07, 4.3, 13.7], [0.01, 2.97, 15.24], [3.92, 5.79, 15.25], [1.95, 4.34, 17.4], [-6.39, 7.22, 17.38], [0.0, 5.79, 6.61], [-0.0, 8.68, 6.66], [2.05, 7.2, 7.92], [-2.05, 4.37, 7.92], [-0.0, 8.69, 9.41], [-0.0, 5.79, 9.41], [-2.05, 4.34, 10.87], [2.05, 7.24, 10.87], [0.01, 5.8, 12.29], [-4.09, 2.91, 12.33], [-1.98, 1.5, 13.75], [-1.99, 4.42, 13.82], [-3.96, 2.85, 15.14], [0.38, 5.77, 15.24], [-1.8, 4.12, 17.86], [-1.96, 1.4, 17.04], [-1.9, 1.79, 29.23], [-7.88, 6.02, 29.23], [2.28, 5.36, 28.16], [-5.96, 4.66, 28.17], [-3.82, 3.15, 28.16], [-3.99, 9.79, 27.85], [0.36, 6.71, 27.84], [-3.87, 5.35, 27.37], [-0.79, 1.01, 26.8], [-6.79, 5.25, 26.15], [-2.98, 2.56, 26.15], [-4.89, 10.41, 25.75], [1.25, 6.08, 25.74], [-4.89, 3.9, 25.73], [-0.67, 7.44, 24.65], [-2.96, 9.05, 24.65], [-0.79, 1.01, 24.48], [-4.89, 3.9, 23.39], [-0.93, 3.26, 23.24], [-6.82, 7.43, 23.24], [-0.86, 0.9, 22.1], [-4.87, 6.06, 22.2], [-2.84, 4.63, 22.17], [-7.06, 5.42, 21.77], [-2.74, 2.35, 21.72], [-4.87, 3.91, 21.03], [2.33, 5.33, 20.21], [-3.81, 9.61, 20.07], [0.05, 6.83, 20.08], [-7.84, 6.17, 19.71], [-1.78, 1.82, 19.71], [-3.84, 5.37, 19.67], [-3.74, 2.89, 18.52], [-6.02, 4.74, 18.73], [0.07, 2.61, 18.36], [-3.9, 5.34, 17.31], [0.15, 4.69, 29.23], [-5.83, 8.92, 29.23], [0.23, 2.46, 28.16], [-3.91, 7.56, 28.17], [-1.77, 6.04, 28.16], [-6.04, 6.89, 27.85], [-1.69, 3.82, 27.84], [-1.82, 8.25, 27.37], [1.25, 3.9, 26.8], [-4.74, 8.14, 26.15], [-0.94, 5.46, 26.15], [-6.93, 7.52, 25.75], [-0.8, 3.19, 25.74], [-2.84, 6.8, 25.73], [-2.72, 4.54, 24.65], [-5.01, 6.16, 24.65], [1.26, 3.9, 24.48], [-2.84, 6.8, 23.39], [1.11, 6.19, 23.27], [-4.73, 10.32, 23.28], [1.34, 4.01, 22.12], [-2.85, 8.97, 22.14], [-0.81, 7.53, 22.13], [-5.0, 8.34, 21.79], [-0.64, 5.27, 21.77], [-2.83, 6.78, 21.05], [0.2, 2.47, 20.86], [-5.68, 6.67, 20.18], [-1.96, 4.09, 20.15], [-5.99, 8.82, 19.73], [0.25, 4.56, 19.73], [-1.86, 8.27, 19.7], [0.02, 5.92, 17.65], [-4.12, 7.65, 18.51], [-4.22, 11.36, 17.53], [-1.95, 8.29, 17.41]], "relaxed_positions_A": [[-4.09, 5.79, 6.61], [-4.1, 8.68, 6.66], [-2.05, 7.2, 7.92], [-6.14, 4.37, 7.92], [-4.1, 8.69, 9.41], [-4.1, 5.79, 9.41], [-2.05, 10.13, 10.87], [-2.05, 7.24, 10.87], [-4.14, 5.78, 12.23], [-4.13, 8.67, 12.31], [-2.14, 7.3, 13.65], [-2.04, 10.03, 13.74], [-4.24, 8.64, 15.26], [-4.15, 5.76, 15.1], [-6.21, 4.69, 16.37], [-1.75, 6.26, 16.04], [-8.19, 5.79, 6.61], [-0.0, 2.89, 6.66], [-6.14, 7.2, 7.92], [2.05, 4.37, 7.92], [-0.0, 2.9, 9.41], [4.09, 5.79, 9.41], [2.05, 4.34, 10.87], [-6.14, 7.24, 10.87], [-8.15, 5.78, 12.28], [0.01, 2.9, 12.36], [-6.26, 7.12, 13.98], [2.05, 4.24, 13.64], [-0.05, 3.01, 15.3], [3.75, 5.77, 15.25], [1.99, 4.34, 17.51], [-6.39, 7.24, 17.36], [0.0, 5.79, 6.61], [-0.0, 8.68, 6.66], [2.05, 7.2, 7.92], [-2.05, 4.37, 7.92], [-0.0, 8.69, 9.41], [-0.0, 5.79, 9.41], [-2.05, 4.34, 10.87], [2.05, 7.24, 10.87], [-0.02, 5.8, 12.33], [-4.09, 2.89, 12.31], [-1.98, 1.52, 13.66], [-2.06, 4.43, 13.78], [-3.95, 2.81, 15.19], [0.86, 5.77, 15.4], [-1.77, 4.08, 17.95], [-1.83, 1.34, 17.28], [-1.9, 1.85, 29.32], [-7.88, 6.08, 29.33], [2.28, 5.41, 28.26], [-5.95, 4.71, 28.26], [-3.81, 3.2, 28.25], [-3.99, 9.84, 27.94], [0.36, 6.77, 27.93], [-3.86, 5.41, 27.46], [-0.79, 1.06, 26.89], [-6.79, 5.3, 26.25], [-2.98, 2.61, 26.24], [-4.88, 10.47, 25.84], [1.25, 6.14, 25.84], [-4.88, 3.96, 25.82], [-0.67, 7.49, 24.74], [-2.96, 9.11, 24.74], [-0.79, 1.06, 24.57], [-4.88, 3.96, 23.49], [-0.92, 3.31, 23.33], [-6.81, 7.49, 23.33], [-0.85, 0.96, 22.18], [-4.87, 6.11, 22.25], [-2.84, 4.69, 22.24], [-7.05, 5.48, 21.83], [-2.73, 2.42, 21.8], [-4.88, 3.96, 21.11], [2.31, 5.41, 20.38], [-3.79, 9.67, 20.13], [0.06, 6.88, 20.16], [-7.85, 6.2, 19.75], [-1.75, 1.91, 19.81], [-3.84, 5.42, 19.72], [-3.76, 2.94, 18.57], [-5.98, 4.77, 18.72], [0.14, 2.65, 18.43], [-3.7, 5.41, 17.35], [0.15, 4.74, 29.32], [-5.83, 8.97, 29.33], [0.24, 2.51, 28.26], [-3.91, 7.61, 28.26], [-1.76, 6.1, 28.25], [-6.03, 6.94, 27.94], [-1.69, 3.87, 27.93], [-1.81, 8.3, 27.46], [1.26, 3.96, 26.89], [-4.74, 8.2, 26.25], [-0.93, 5.51, 26.24], [-6.93, 7.57, 25.84], [-0.79, 3.24, 25.84], [-2.84, 6.85, 25.82], [-2.72, 4.6, 24.74], [-5.0, 6.21, 24.74], [1.26, 3.95, 24.57], [-2.84, 6.85, 23.49], [1.13, 6.24, 23.35], [-4.74, 10.37, 23.35], [1.34, 4.05, 22.19], [-2.84, 9.03, 22.2], [-0.8, 7.58, 22.2], [-4.99, 8.38, 21.84], [-0.65, 5.32, 21.85], [-2.83, 6.85, 21.12], [0.23, 2.51, 20.95], [-5.7, 6.7, 20.23], [-1.97, 4.16, 20.23], [-5.97, 8.88, 19.8], [0.24, 4.61, 19.82], [-1.85, 8.33, 19.75], [0.02, 5.93, 17.72], [-4.13, 7.71, 18.57], [-4.12, 11.29, 17.53], [-1.93, 8.22, 17.4]], "largest_force_eV_per_A": 0.045}, "notes_on_the_results": {"warnings": ["The joined cell has rearranged, moving an atom of Rh in ThRh₃ by 1.4 Å and an atom of Si in Fe₃Al₂Si₄ by 2.0 Å, and another search could end elsewhere.", "The crystals have begun to react or mix, and the values include that. These atoms have lost at least half of their shortest bonds to their own crystal, and are bonded to the other: 1 Al of Fe₃Al₂Si₄ (from Si to Rh) and 1 Si of Fe₃Al₂Si₄ (from Fe to Rh).", "Alone, the slab of Fe₃Al₂Si₄ has rearranged, moving an atom of Si by 2.6 Å. Its bare levels are that slab's, and the work is measured against it.", "The joined cell is the search's own, and wasn't started again from the lower bare film, so it may not be the lowest. A lower one would have a higher work, and could have another line-up and dipole.", "The comparison with measurements had each search's own bare slabs and joined cell, so it doesn't test a work that is found this way."]}, "run_times": ["structure search with the learned potential PET-MAD and D3 (120 atoms): 404 s on 16 vCPUs (AMD EPYC).", "r²SCAN+rVV10 relaxation of a slab in our DFT code, 7 runs (48 to 120 atoms): 44 to 414 s each on 16 vCPUs (AMD EPYC, Intel Xeon).", "r²SCAN+rVV10 single point of a slab in our DFT code, 7 runs (48 to 120 atoms): 50 to 428 s each on 16 vCPUs (AMD EPYC, Intel Xeon).", "r²SCAN+rVV10 relaxation of the film that starts from the table's slab in our DFT code (72 atoms): 134 s on 16 vCPUs (Intel Xeon).", "r²SCAN+rVV10 single point of the film that starts from the table's slab in our DFT code (72 atoms): 304 s on 16 vCPUs (Intel Xeon)."]}